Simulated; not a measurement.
{"formula": "Ta2Si", "space_group": "I4/mcm", "property": "vacancy", "of": {"defect": "Ta vacancy", "charge": 0}, "method": {"name": "r²SCAN supercell, relaxed in a fixed cell", "program": "dft", "known_error": "In 25 pure metals the vacancy's energy was 0.3 eV from the measured one on average and up to 1.1 eV off; no alloy or metallic compound was checked, and of magnetic compounds only two oxides, whose O vacancies were 0.3 and 0.9 eV too high."}, "notes": ["It is in a supercell of 48 atoms that repeats every 10.1 Å.", "In the compound the chemical potential of Ta is at most its element's, and wherever it is lower, the vacancy costs less by as much.", "The values leave out spin–orbit coupling."], "structure": {"cell": {"a": 6.169, "c": 5.048}, "sites": [["Ta", "8h", 0.1636, 0.6636, 0], ["Si", "4a", 0, 0, 0.25]], "relaxed_in": "r²SCAN", "starting_structure": "a calculated one from the Materials Project"}, "values": {"formation_energy_with_its_atom_put_in_its_element_eV": 3.27, "the_same_with_no_atom_moved_eV": 3.66, "element_as": "bcc Ta (space group Im-3m)", "change_of_net_moment_muB": 0.0}, "ground_state": {"method": "r²SCAN", "program": "dft", "energy_above_hull_meV_per_atom": 0, "magnetic_order": "none"}, "notes_on_the_results": {"notes": ["Relaxing moves the nearest atoms: 4 Si by 0.09 Å inwards on average; 3 Ta by 0.04 to 0.16 Å inwards.", "A learned potential (PET-OMat) gave DFT its first guess, and found no other low minimum by pushing the atoms around this vacancy.", "The remaining notes are on the crystal's structure and ground state.", "Spin–orbit coupling takes the ground state's density of states at the Fermi level from 0.47 to 0.37 per eV per atom."]}, "run_times": {"this_property": ["The learned potential PET-OMat, relaxations of a supercell with a vacancy (47 atoms, 1 defect position): 18 s on 16 vCPUs (Intel Xeon).", "r²SCAN relaxation in a fixed cell, 2 runs (3×3×3 k-mesh): 72 s (48 atoms, 3 steps) and 91 s (47 atoms, 5 steps) on 16 vCPUs (AMD EPYC).", "r²SCAN single point, 4 runs (47 atoms): from 18 s (3×3×3 k-mesh) to 3.3 min (192 k-points) on 16 vCPUs, summing to 7.5 min.", "r²SCAN single point, 2 runs (6 atoms): 4 s (6×6×6 k-mesh) and 14 s (1,536 k-points) on 4 vCPUs (Intel Xeon).", "Together these used 2.8 vCPU-hours.", "Its runs, timed or not, include those on the perfect crystal, but not any shared ones behind its element's energy."]}}